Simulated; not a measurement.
{"formula": "SrSnS2", "space_group": "P2_1/c", "property": "infrared spectrum", "method": {"name": "r²SCAN+rVV10, from the harmonic vibrations at Γ and the Born charges, with the response to a field in r²SCAN", "program": "dft", "known_error": "In our tests of r²SCAN on 200 measured infrared and Raman lines of 41 crystals, half of the frequencies were within 1.6% and nine in ten within 7%, soft ones worst, but no intensity was compared with a measurement."}, "notes": ["By symmetry, the optical modes are 12Ag + 12Bg, seen in Raman spectra alone; and 11Au + 10Bu, seen in infrared spectra alone.", "Only a few kinds of bond are examined in naming a mode's motion, so it may also stretch others.", "The lines are at their harmonic, transverse frequencies. Stability away from Γ wasn't calculated. Intensities are areas, averaged over directions and for a mole of the formula as it's written. A relative one has the largest as 100, and is null where symmetry forbids the line. Brackets give the direction of the field that is absorbed. Only the main shares of the kinetic energy are given.", "The values leave out spin–orbit coupling.", "The remaining notes are on the crystal's structure and ground state.", "The gap in r²SCAN+rVV10 is typically 20 to 30% too narrow, by our tests."], "caution": "Some of these results are doubtful; see the notes after them.", "structure": {"cell": {"a": 5.94, "b": 11.751, "c": 5.986, "beta": 95.4}, "sites": [["Sr", "4e", 0.0451, 0.1226, 0.2617], ["Sn", "4e", 0.4688, 0.6265, 0.7041], ["S", "4e", 0.097, 0.1236, 0.7663], ["S", "4e", 0.4479, 0.6543, 0.1357]], "relaxed_in": "r²SCAN+rVV10", "starting_structure": "a calculated one from the Open Quantum Materials Database"}, "values": {"infrared_active_lines": 21, "strongest_line_cm-1": 207, "its_intensity_km_per_mol": 528, "total_intensity_km_per_mol": 1982, "highest_polar_longitudinal_frequency_cm-1": 298, "lines": [{"frequency_cm-1": 34, "symmetry": "Ag", "relative_intensity": null, "raman_active": true, "kinetic_energy": "Sr 43%, Sn 34%, S 23%"}, {"frequency_cm-1": 39, "symmetry": "Au (∥ b)", "relative_intensity": 1, "raman_active": false, "kinetic_energy": "Sr 54%, Sn 25%, S 21%"}, {"frequency_cm-1": 46, "symmetry": "Ag", "relative_intensity": null, "raman_active": true, "kinetic_energy": "Sn 64%, S 20%, Sr 16%"}, {"frequency_cm-1": 52, "symmetry": "Bg", "relative_intensity": null, "raman_active": true, "kinetic_energy": "Sr 72%, S 15%"}, {"frequency_cm-1": 62, "symmetry": "Bg", "relative_intensity": null, "raman_active": true, "kinetic_energy": "Sn 76%"}, {"frequency_cm-1": 68, "symmetry": "Au (∥ b)", "relative_intensity": 0, "raman_active": false, "kinetic_energy": "Sn 45%, Sr 39%, S 16%"}, {"frequency_cm-1": 68, "symmetry": "Ag", "relative_intensity": null, "raman_active": true, "kinetic_energy": "Sn 66%, S 20%"}, {"frequency_cm-1": 70, "symmetry": "Bu (⊥ b)", "relative_intensity": 1, "raman_active": false, "kinetic_energy": "Sr 45%, Sn 39%, S 16%"}, {"frequency_cm-1": 78, "symmetry": "Bg", "relative_intensity": null, "raman_active": true, "kinetic_energy": "Sn 75%, S 17%"}, {"frequency_cm-1": 81, "symmetry": "Au (∥ b)", "relative_intensity": 0, "raman_active": false, "kinetic_energy": "Sr 64%, Sn 25%"}, {"frequency_cm-1": 84, "symmetry": "Au (∥ b)", "relative_intensity": 3, "raman_active": false, "kinetic_energy": "Sn 61%, Sr 20%, S 19%"}, {"frequency_cm-1": 84, "symmetry": "Bg", "relative_intensity": null, "raman_active": true, "kinetic_energy": "Sn 57%, Sr 27%, S 16%"}, {"frequency_cm-1": 90, "symmetry": "Bu (⊥ b)", "relative_intensity": 4, "raman_active": false, "kinetic_energy": "Sn 73%"}, {"frequency_cm-1": 91, "symmetry": "Ag", "relative_intensity": null, "raman_active": true, "kinetic_energy": "Sr 45%, Sn 44%"}, {"frequency_cm-1": 92, "symmetry": "Ag", "relative_intensity": null, "raman_active": true, "kinetic_energy": "Sr 66%, S 17%, Sn 17%"}, {"frequency_cm-1": 101, "symmetry": "Bu (⊥ b)", "relative_intensity": 8, "raman_active": false, "kinetic_energy": "Sr 53%, Sn 37%"}, {"frequency_cm-1": 105, "symmetry": "Au (∥ b)", "relative_intensity": 0, "raman_active": false, "kinetic_energy": "Sn 50%, Sr 41%"}, {"frequency_cm-1": 114, "symmetry": "Ag", "relative_intensity": null, "raman_active": true, "kinetic_energy": "Sr 72%, Sn 17%"}, {"frequency_cm-1": 119, "symmetry": "Bg", "relative_intensity": null, "raman_active": true, "kinetic_energy": "Sr 59%, Sn 31%"}, {"frequency_cm-1": 130, "symmetry": "Bg", "relative_intensity": null, "raman_active": true, "kinetic_energy": "Sr 92%"}, {"frequency_cm-1": 135, "symmetry": "Bu (⊥ b)", "relative_intensity": 2, "raman_active": false, "kinetic_energy": "Sr 91%"}, {"frequency_cm-1": 185, "symmetry": "Bu (⊥ b)", "relative_intensity": 72, "raman_active": false, "kinetic_energy": "S 79%, Sn 20%", "motion": "stretches Sn–S"}, {"frequency_cm-1": 186, "symmetry": "Au (∥ b)", "relative_intensity": 0, "raman_active": false, "kinetic_energy": "S 78%, Sr 15%"}, {"frequency_cm-1": 189, "symmetry": "Ag", "relative_intensity": null, "raman_active": true, "kinetic_energy": "S 76%, Sn 19%"}, {"frequency_cm-1": 193, "symmetry": "Bg", "relative_intensity": null, "raman_active": true, "kinetic_energy": "S 83%"}, {"frequency_cm-1": 200, "symmetry": "Bu (⊥ b)", "relative_intensity": 87, "raman_active": false, "kinetic_energy": "S 78%"}, {"frequency_cm-1": 202, "symmetry": "Ag", "relative_intensity": null, "raman_active": true, "kinetic_energy": "S 81%", "motion": "stretches Sn–S"}, {"frequency_cm-1": 203, "symmetry": "Ag", "relative_intensity": null, "raman_active": true, "kinetic_energy": "S 82%", "motion": "stretches Sn–S"}, {"frequency_cm-1": 207, "symmetry": "Au (∥ b)", "relative_intensity": 100, "raman_active": false, "kinetic_energy": "S 77%", "motion": "stretches Sn–S"}, {"frequency_cm-1": 207, "symmetry": "Bu (⊥ b)", "relative_intensity": 48, "raman_active": false, "kinetic_energy": "S 80%"}, {"frequency_cm-1": 210, "symmetry": "Au (∥ b)", "relative_intensity": 1, "raman_active": false, "kinetic_energy": "S 81%"}, {"frequency_cm-1": 212, "symmetry": "Bg", "relative_intensity": null, "raman_active": true, "kinetic_energy": "S 89%"}, {"frequency_cm-1": 216, "symmetry": "Ag", "relative_intensity": null, "raman_active": true, "kinetic_energy": "S 85%"}, {"frequency_cm-1": 218, "symmetry": "Au (∥ b)", "relative_intensity": 2, "raman_active": false, "kinetic_energy": "S 87%", "motion": "stretches Sn–S"}, {"frequency_cm-1": 219, "symmetry": "Bg", "relative_intensity": null, "raman_active": true, "kinetic_energy": "S 85%"}, {"frequency_cm-1": 222, "symmetry": "Ag", "relative_intensity": null, "raman_active": true, "kinetic_energy": "S 83%", "motion": "stretches Sn–S"}, {"frequency_cm-1": 223, "symmetry": "Bu (⊥ b)", "relative_intensity": 23, "raman_active": false, "kinetic_energy": "S 87%", "motion": "stretches Sn–S"}, {"frequency_cm-1": 231, "symmetry": "Au (∥ b)", "relative_intensity": 0, "raman_active": false, "kinetic_energy": "S 89%"}, {"frequency_cm-1": 234, "symmetry": "Bg", "relative_intensity": null, "raman_active": true, "kinetic_energy": "S 94%", "motion": "stretches Sn–S"}, {"frequency_cm-1": 235, "symmetry": "Bu (⊥ b)", "relative_intensity": 2, "raman_active": false, "kinetic_energy": "S 90%"}, {"frequency_cm-1": 243, "symmetry": "Bg", "relative_intensity": null, "raman_active": true, "kinetic_energy": "S 91%", "motion": "stretches Sn–S"}, {"frequency_cm-1": 245, "symmetry": "Au (∥ b)", "relative_intensity": 5, "raman_active": false, "kinetic_energy": "S 87%", "motion": "stretches Sn–S"}, {"frequency_cm-1": 246, "symmetry": "Ag", "relative_intensity": null, "raman_active": true, "kinetic_energy": "S 90%", "motion": "stretches Sn–S"}, {"frequency_cm-1": 250, "symmetry": "Bu (⊥ b)", "relative_intensity": 12, "raman_active": false, "kinetic_energy": "S 94%", "motion": "stretches Sn–S"}, {"frequency_cm-1": 284, "symmetry": "Bg", "relative_intensity": null, "raman_active": true, "kinetic_energy": "S 83%, Sn 15%", "motion": "stretches Sn–S"}]}, "ground_state": {"method": "r²SCAN+rVV10", "program": "dft", "energy_above_hull_meV_per_atom": 0, "magnetic_order": "none"}, "notes_on_the_results": {"notes": ["The second strongest line, at 200 cm⁻¹, is 87% as strong as the strongest, so a small error could make them change places.", "The Born charges, as means over directions and each element's atoms, are 2.62 for Sr, 2.89 for Sn and −2.76 for S. A line's dipole needn't follow from the mean Born charges, since their principal values run from 2.29 to 3.28 for Sn and from −4.11 to −1.80 for S."]}, "run_times": {"this_property": ["r²SCAN+rVV10 finite-difference Γ-point phonons with their ground state (16 atoms, 48 k-points): 5.1 min on 16 vCPUs (Intel Xeon).", "r²SCAN DFPT permittivity and Born charges with their ground state (16 atoms, 48 k-points, 256-point k-mesh for the density and further k-points of its own for the field's response): 3.2 min on 16 vCPUs (AMD EPYC).", "Together these used 2.2 vCPU-hours."]}}